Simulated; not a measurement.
{"formula": "Cs2AgVS4", "space_group": "Fddd", "property": "large polarons", "method": {"name": "r²SCAN+rVV10, by Fröhlich's model and Feynman's solution of it, from the band masses, the Born charges and the vibrations at Γ, with the response to a field in r²SCAN", "program": "dft", "known_error": "In our tests on six simple semiconductors and halides, the electrons' coupling lay within 20% of the value that follows from measurements in five (listed by Devreese, arXiv:cond-mat/0004497) and was half of it in CuCl (whose measured phonon we took from memory), and holes, edges of d or f bands and compounds of Pb, Bi or Po weren't tested."}, "notes": ["Masses are in electron masses, at the polar phonons' energy from each band edge, and α is the Fröhlich coupling. The model leaves out short-range forces, which can trap a carrier whatever its α.", "Here k is in the reciprocal vectors of the cell that is given.", "The remaining notes are on the crystal's structure and ground state.", "r²SCAN+rVV10 puts Cu's and Ag's filled d levels too high, so such a compound's gap is typically 0.6 to 1.1 eV too narrow, and can close."], "caution": "Some of these results are doubtful; see the notes after them.", "values": {"electron_frohlich_coupling": 6.12, "electron_polaron_binding_meV": null, "electron_polaron_mass_m_e": null, "hole_frohlich_coupling": 3.87, "hole_polaron_binding_meV": 69, "hole_polaron_mass_m_e": 4.5, "mean_longitudinal_polar_phonon_meV": 17}, "structure": {"origin_choice": 2, "cell": {"a": 5.812, "b": 13.916, "c": 23.981}, "sites": [["Cs", "16g", 0.125, 0.125, 0.4448], ["Ag", "8a", 0.125, 0.125, 0.125], ["V", "8b", 0.125, 0.125, 0.625], ["S", "32h", 0.0799, 0.2823, 0.9283]], "relaxed_in": "r²SCAN+rVV10", "starting_structure": "a measured one from the Crystallography Open Database"}, "ground_state": {"method": "r²SCAN+rVV10", "program": "dft", "energy_above_hull_meV_per_atom": 0, "magnetic_order": "none"}, "notes_on_the_results": {"notes": ["ε∞ is 4.14 and ε₀ is 6.67, and 1/ε∞ − 1/ε₀, as a mean over directions, is 0.0928. The longitudinal polar modes that screen most lie between 6 and 59 meV. One mean stands for them only roughly.", "Electrons, at Γ: the conductivity mass is 4.4, and α uses ⟨√m⟩² = 4.6, over 2 bands. Summed over the polar modes, α is 6.12, and with a mean phonon of 17 meV the length √(ħ/2mω) is 7.0 Å. The polaron is bound by 116 meV, and its mass is 34. The bands' mixing, which is left out, would make the polaron heavier. The polaron's binding and mass count as no value, since so strongly coupled a carrier may well trap itself and hop, which a large polaron's model doesn't describe.", "Holes, at a point near k = (0.52, 0, 0.05): the conductivity mass is 1.5, and α uses ⟨√m⟩² = 1.8. Summed over the polar modes, α is 3.87, and with a mean phonon of 17 meV the length √(ħ/2mω) is 11.2 Å. The polaron is bound by 69.1 meV, and its mass is 4.5. With the band's anisotropy, the coupling adds to the polaron's mass, to first order, as α = 4.76 would in a round band. By direction and band, the masses run from about 0.70 to 8.8 or more, so one mass stands for them only roughly.", "Each band within 0.12 eV of an edge is calculated out to 0.4 Å⁻¹ from it, and interpolated smoothly between the calculated directions. The conductivity mass is from the carriers' mean squared speed in those bands, by Boltzmann's weights. Their kT is set to two fifths of the phonons' energy, so that a parabolic band's current would be carried at that energy.", "For the coupling and the range of masses, a band is taken as a parabola in each direction, which understates α and the polaron's mass where it flattens further out. Where it doesn't reach the phonons' energy, the parabola is fitted where it comes nearest to that, and is rough. In the coupling, a split-off band counts by its Boltzmann factor at 300 K, or is left out if it's over 0.04 eV away and flat in some direction. A polaron's mass is the conductivity mass times the factor that Feynman's whole solution gives for the ellipsoid that best fits its band.", "The lowest vibration at Γ, at 10 cm⁻¹, is too near zero to tell whether the crystal would distort."]}, "run_times": {"this_property": ["r²SCAN+rVV10 finite-difference Γ-point phonons with their ground state (16 atoms, 40 k-points): 78 s on 16 vCPUs (AMD EPYC).", "r²SCAN DFPT permittivity and Born charges with their ground state (16 atoms, 40 k-points, further k-points of its own for the field's response): 18 s on 16 vCPUs (Intel Xeon).", "r²SCAN+rVV10 single point with band energies, 2 runs (16 atoms, 20 k-points): 14 s (bands at 56 k-points) and 29 s (bands at 197 k-points) on 16 vCPUs.", "r²SCAN+rVV10 single point with band energies (16 atoms, 20 k-points, bands at 1 k-point): 6 s on 4 vCPUs (AMD EPYC).", "Together these used 37 vCPU-minutes."]}}